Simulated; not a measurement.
{"formula": "C14H18Fe", "space_group": "P-1", "property": "orbital make-up of the electronic states", "method": {"name": "r²SCAN+rVV10, with Löwdin's projections of the states", "program": "our DFT code", "known_error": "In our tests on 61 crystals, our DFT code and VASP agreed within 0.05 eV on a centre and 1 point on a share nine times in ten, but another choice of orbitals often changes a share by 10 to 60% of itself, and typically moves a centre by 0.1 eV, or by 0.3 for an early metal's d and 0.7 for a metal's p."}, "notes": ["Our DFT code projects the states on free atoms' orbitals, made orthogonal by Löwdin's method, and our own script averages over energy, so counts and shares are approximate.", "A shell's centre is the mean energy of the middle 80% of its filled states, over all its element's atoms, and its marks are the means around their 10% and 90% points. Its count includes its share of the bonds, so a formally empty shell has one too.", "Energies are from the valence-band top, and states are counted down to −12 eV, or −17 for C 2p. A shell may have gaps between its marks, so its centre is a mean and needn't be a level. Weight in a distant band can pull a mark far out, and the centre too.", "The shares of the highest filled and the lowest empty state are means over any states that are degenerate with them. Those within 0.3 eV can differ, since a flatter band nearby can outweigh that state.", "The rest of the states lies in shells that aren't named, such as most elements' outer s, or in no orbital, as between the atoms. Most metals' empty p shells aren't projected on, so their neighbours' counts and shares take in part of that weight.", "The remaining notes are on the crystal's structure and ground state.", "Without a U, the gap in r²SCAN+rVV10 of a compound with moments on an open d shell can be several times too narrow.", "r²SCAN+rVV10 can choose the wrong magnetic order, or give one to a crystal that really has none."], "caution": "The crystal's structure or ground state is in some doubt; see the notes after the results.", "values": {"filled_shells": {"Fe 3d": {"electrons_per_atom": 6.7, "centre_eV": -1.55, "lower_mark_eV": -4.5, "upper_mark_eV": -0.3}, "C 2p": {"electrons_per_atom": 3.2, "centre_eV": -6.82, "lower_mark_eV": -12.0, "upper_mark_eV": -3.3}, "H 1s": {"electrons_per_atom": 0.6, "centre_eV": -6.58, "lower_mark_eV": -8.8, "upper_mark_eV": -4.4}}, "shares_within_0.3_eV_of_the_valence_band_top_percent": {"Fe 3d": 66, "C 2p": 27, "H 1s": 4, "the rest": 3}, "shares_within_0.3_eV_of_the_conduction_band_bottom_percent": {"Fe 3d": 65, "C 2p": 30, "H 1s": 3, "the rest": 2}, "shares_of_the_highest_filled_state_percent": {"Fe 3d": 80, "C 2p": 13, "H 1s": 2, "the rest": 5}, "shares_of_the_lowest_empty_state_percent": {"Fe 3d": 67, "C 2p": 28, "H 1s": 3, "the rest": 2}, "other_spins_edge_below_the_valence_band_top_eV": 0.08, "other_spins_edge_above_the_conduction_band_bottom_eV": 0.11, "top_and_bottom_have_opposite_spins": false}, "structure": {"cell": {"a": 7.322, "b": 8.674, "c": 9.711, "alpha": 64.98, "beta": 76.72, "gamma": 75.72}, "sites": [["Fe", "2i", 0.0271, 0.0765, 0.369], ["C", "2i", 0.1804, 0.6882, 0.9218], ["C", "2i", 0.193, 0.5441, 0.6645], ["C", "2i", 0.1914, 0.792, 0.7533], ["C", "2i", 0.1962, 0.7258, 0.6382], ["C", "2i", 0.2068, 0.9729, 0.6784], ["C", "2i", 0.2109, 0.0898, 0.754], ["C", "2i", 0.2405, 0.8619, 0.49], ["C", "2i", 0.2473, 0.0132, 0.5147], ["C", "2i", 0.2605, 0.9075, 0.3261], ["C", "2i", 0.2719, 0.1541, 0.3664], ["C", "2i", 0.2747, 0.7872, 0.2494], ["C", "2i", 0.2941, 0.0838, 0.2516], ["C", "2i", 0.3, 0.33, 0.3387], ["C", "2i", 0.3526, 0.1749, 0.0838], ["H", "2i", 0.1061, 0.5801, 0.9561], ["H", "2i", 0.1037, 0.7656, 0.9881], ["H", "2i", 0.1362, 0.4708, 0.7829], ["H", "2i", 0.1044, 0.539, 0.5904], ["H", "2i", 0.147, 0.0403, 0.8744], ["H", "2i", 0.1315, 0.2187, 0.6985], ["H", "2i", 0.1843, 0.6894, 0.3159], ["H", "2i", 0.2203, 0.3699, 0.4313], ["H", "2i", 0.2303, 0.8565, 0.1358], ["H", "2i", 0.2518, 0.4265, 0.2315], ["H", "2i", 0.2878, 0.1357, 0.0156], ["H", "2i", 0.312, 0.3147, 0.0478], ["H", "2i", 0.3226, 0.6349, 0.9567], ["H", "2i", 0.336, 0.4756, 0.6399], ["H", "2i", 0.357, 0.1043, 0.7494], ["H", "2i", 0.4205, 0.7187, 0.2342], ["H", "2i", 0.4502, 0.3337, 0.3327], ["H", "2i", 0.5071, 0.147, 0.0532]], "relaxed_in": "r²SCAN+rVV10", "starting_structure": "a measured one from the Crystallography Open Database"}, "ground_state": {"method": "r²SCAN+rVV10", "program": "our DFT code", "energy_above_hull_meV_per_atom": 126, "magnetic_order": "ferromagnetic", "kind_of_order_is_decided_in_this_method": false}, "notes_on_the_results": {"notes": ["The remaining notes are on the crystal's structure and ground state.", "Its volume ends 5% smaller than in the measured structure from which it began. The calculation leaves out thermal and zero-point expansion.", "The magnetic order is undecided, since the lowest states are too close to rank with confidence."]}, "run_times": {"this_property": ["Our DFT code, r²SCAN+rVV10 single point with density of states (66 atoms, 48 k-points, 392-point k-mesh for the density of states, spin-polarised): 7.6 min on 16 vCPUs (Intel Xeon)."]}}